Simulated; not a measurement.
{"formula": "K2CaZr3O8", "space_group": "R3m", "property": "effective masses", "method": {"name": "r²SCAN without spin–orbit coupling or phonons, as the bare bands' conductivity masses, averaged over each edge's carriers at 300 K", "program": "The DFT code and BoltzTraP2 26.3.1", "known_error": "We have no test on bands as narrow as its holes', whose masses depend strongly on the functional, and whose real carriers often hop as small polarons, while in our tests the electrons' masses of 12 semiconductors were 8% off HSE06's."}, "notes": ["A carrier's mass is the harmonic mean over directions.", "The distance to the next band is the least at one k-point, among the states within 0.1 eV of the edge.", "Coordinates of k are in the reciprocal axes of the conventional cell.", "The remaining notes are on the crystal's structure and ground state.", "The gap in r²SCAN is typically 20 to 30% too narrow, by our tests."], "structure": {"cell": {"a": 6.574, "c": 19.347}, "sites": [["K", "3a", 0, 0, 0], ["K", "3a", 0, 0, 0.354], ["Ca", "3a", 0, 0, 0.5212], ["Zr", "9b", 0.1653, 0.8347, 0.833], ["O", "3a", 0, 0, 0.2208], ["O", "3a", 0, 0, 0.7788], ["O", "9b", 0.1587, 0.8413, 0.1158], ["O", "9b", 0.186, 0.814, 0.5566]], "relaxed_in": "r²SCAN", "starting_structure": "a calculated one from the Alexandria database"}, "values": {"electron_mass_mₑ": 2.1, "electron_masses_by_direction_mₑ": {"in the ab plane": 1.6, "along c": 6.4}, "electron_density_of_states_mass_mₑ": 3.6, "effective_density_of_conduction_states_at_300_K_per_cm3": 1.7e+20, "conduction_bottom_at": "Γ", "distance_to_the_next_conduction_band_eV": 0.0, "hole_mass_mₑ": 4.6, "hole_masses_by_direction_mₑ": {"in the ab plane": 3.4, "along c": 15}, "hole_density_of_states_mass_mₑ": 13, "effective_density_of_valence_states_at_300_K_per_cm3": 1.1e+21, "valence_top_at": "near k = (0.21, 0.39, 1)", "distance_to_the_next_valence_band_eV": 0.0}, "ground_state": {"method": "r²SCAN", "program": "dft", "energy_above_hull_meV_per_atom": 72, "magnetic_order": "none"}, "notes_on_the_results": {"notes": ["Two bands meet at the conduction bottom, to within 5 meV."]}, "run_times": {"this_property": ["r²SCAN single point with band energies, 2 runs (14 atoms, 50 k-points): 12 s (bands at 1 k-point) and 23 s (bands at 32 k-points) on 4 vCPUs (Intel Xeon).", "r²SCAN single point with band energies, 4 runs (14 atoms, 50 k-points): from 23 s (bands at 255 k-points) to 41 s (bands at 320 k-points) on 16 vCPUs (Intel Xeon), summing to 2.1 min.", "BoltzTraP2, band interpolation and Boltzmann transport (14 atoms, 9 bands, 463 irreducible k-points): 7 s on 4 vCPUs (AMD EPYC).", "Together these used 37 vCPU-minutes."]}}